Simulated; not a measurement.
{"formula": "Ca2Ni3PdSb4", "space_group": "P-4m2", "property": "electric field gradients and quadrupole couplings", "method": {"name": "r²SCAN", "program": "our DFT code", "known_error": "In our tests on 74 crystals, 83 quadrupole couplings of various elements lay typically 10% from the measured ones, and within 25% four times in five, though small ones can be far off."}, "notes": ["The gradients are for atoms at rest. Vzz is the tensor's principal value of largest size. A coupling is the size of eQVzz/h, for the isotope's tabulated quadrupole moment Q (Stone, IAEA, INDC(NDS)-0833, 2021). A site's number counts its element's sites in the structure's order.", "Spin–orbit coupling is left out, which can move the gradients at and beside Sb. In our tests it moved some heavy elements' by next to nothing, and Bi's in Bi₂Se₃ by over half.", "The gradient at Pd is what is left of large parts that cancel. In our repeats of gradients over 0.3 × 10²¹ V/m² that passed our other checks, our DFT code's and VASP's sizes differed by over a quarter at 3 of 36 sites of Pd and 12 of 55 of Pt."], "caution": "Some of these results are doubtful; see the notes after them.", "structure": {"cell": {"a": 4.464, "c": 10.219}, "sites": [["Ca", "2g", 0, 0.5, 0.2417], ["Ni", "1a", 0, 0, 0], ["Ni", "2g", 0, 0.5, 0.6212], ["Pd", "1b", 0.5, 0.5, 0], ["Sb", "1c", 0.5, 0.5, 0.5], ["Sb", "1d", 0, 0, 0.5], ["Sb", "2g", 0, 0.5, 0.8639]], "relaxed_in": "r²SCAN", "starting_structure": "a calculated one from the Alexandria database"}, "values": {"sites": {"Ca": {"Vzz_1e21_V_per_m2": 0.47, "asymmetry": 0.11, "isotope": "43Ca", "quadrupole_coupling_size_MHz": 0.462, "highest_NQR_line_MHz": 0.099}, "Ni1": {"Vzz_1e21_V_per_m2": -0.39, "asymmetry": 0.0, "isotope": "61Ni", "quadrupole_coupling_size_MHz": 1.54, "highest_NQR_line_MHz": 0.769}, "Ni2": {"Vzz_1e21_V_per_m2": -1.55, "asymmetry": 0.02, "isotope": "61Ni", "quadrupole_coupling_size_MHz": 6.05, "highest_NQR_line_MHz": 3.03}, "Pd": {"Vzz_1e21_V_per_m2": 0.57, "asymmetry": 0.0, "isotope": "105Pd", "quadrupole_coupling_size_MHz": 9.15, "highest_NQR_line_MHz": 2.75}, "Sb1": {"Vzz_1e21_V_per_m2": -17.6, "asymmetry": 0.0, "Vzz_axis": "along c", "isotope": "121Sb", "quadrupole_coupling_size_MHz": 231, "highest_NQR_line_MHz": 69.2}, "Sb2": {"Vzz_1e21_V_per_m2": -18.4, "asymmetry": 0.0, "Vzz_axis": "along c", "isotope": "121Sb", "quadrupole_coupling_size_MHz": 241, "highest_NQR_line_MHz": 72.3}, "Sb3": {"Vzz_1e21_V_per_m2": 2.12, "asymmetry": 0.53, "Vzz_axis": "at right angles to c", "isotope": "121Sb", "quadrupole_coupling_size_MHz": 27.8, "highest_NQR_line_MHz": 7.96}}}, "ground_state": {"method": "r²SCAN", "program": "our DFT code", "energy_above_hull_meV_per_atom": 36, "magnetic_order": "none"}, "notes_on_the_results": {"notes": ["By Löwdin's projections, Sb1's p orbital along the axis of Vzz holds 1.37 electrons, and the two across it 1.11 each on average; Sb2's p orbital along the axis of Vzz holds 1.37 electrons, and the two across it 1.10 each on average; Sb3's p orbital along the axis of Vzz holds 1.27 electrons, and the two across it 1.27 each on average. These counts move charge from anions to cations, so they compare only between sites with like neighbours, and to about 0.03 electron. In our tests such counts followed large changes of a gradient, but not always those of about 10%.", "The gradient at Ni1 and Ni2 is less sure than the known error says. In our repeats of gradients over 0.3 × 10²¹ V/m² that passed our other checks, our DFT code's and VASP's sizes differed by over a quarter at 17 of 48 sites of Ni and 12 of 44 of Ir, against 4% of all others.", "At Ca, Ni1, Ni2 and Pd, a coarser mesh of k-points may change the gradient by up to a quarter, or by 0.04 × 10²¹ V/m² where it is small."]}, "run_times": {"this_property": ["Our DFT code, r²SCAN single point with electric field gradients, 2 runs (10 atoms): 23 s (968 k-points) and 43 s (1,960 k-points) on 16 vCPUs (AMD EPYC).", "Our DFT code, r²SCAN single point (10 atoms, 432 k-points): 72 s on 4 vCPUs (AMD EPYC).", "Together these used 22 vCPU-minutes."]}}